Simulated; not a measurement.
{"formula": "C13H15CuN3O5", "space_group": "Pc", "property": "relaxed structure and formation energy", "method": {"name": "r²SCAN+rVV10", "program": "dft", "known_error": "On molecular and organic crystals with hydrogen in our tests, none with a Hubbard U, it put 14 formation energies 0.1 eV per atom below their measured enthalpies, and made volumes 5% too small, on average. Its competing phases and elements may have used any of our builds. Put on one zero, their energies agreed within 0.13 meV per atom in nine of ten, but about one magnetic run in fifty ended in another state."}, "notes": ["The hull is built from a list of measured and predicted phases of these elements, in the same method. Most of those were relaxed by a learned potential and then loosely by DFT, which in a few left the potential's cell as it was.", "In our tests the cohesive energies of 22 transition metals missed by 0.4 eV per atom on average, and a compound carries its elements' errors in proportion.", "The formation energy leaves out zero-point energy, which matters with so much hydrogen.", "An organic compound can lie far above the hull and still keep, since its bonds change only over high barriers.", "The groups are judged by their atoms' distances, and leave out bonds to metals.", "A label such as N1 counts that element's sites, in the structure's order.", "The formation energy is relative to N₂ molecules, H₂ molecules, fcc Cu, graphite and O₂ molecules.", "Our list of phases has no other structure of this formula, so none was compared.", "r²SCAN binds monovalent Cu in oxides too weakly against divalent Cu and the metal, by about 0.1 eV for each Cu atom in our test against measurement. So it makes Cu₂O unstable against CuO and Cu, though the real one is stable.", "Without a U, the gap in r²SCAN+rVV10 of a compound with moments on an open d shell can be several times too narrow.", "r²SCAN+rVV10 can choose the wrong magnetic order, or give one to a crystal that really has none."], "caution": "Some of these results are doubtful; see the notes after them.", "structure": {"cell": {"a": 8.845, "b": 7.796, "c": 10.399, "beta": 103.75}, "sites": [["N", "2a", 0, 0.0941, 0], ["N", "2a", 0.1946, 0.2425, 0.9236], ["N", "2a", 0.5784, 0.1162, 0.4353], ["H", "2a", -0.0513, 0.3961, 0.13], ["H", "2a", 0.078, 0.4527, 0.7262], ["H", "2a", 0.0416, 0.0303, 0.1971], ["H", "2a", 0.1501, 0.2564, 0.383], ["H", "2a", 0.3265, 0.2505, 0.6088], ["H", "2a", 0.3995, 0.2983, 0.0609], ["H", "2a", 0.4346, 0.4245, 0.8375], ["H", "2a", 0.538, 0.0824, 0.2338], ["H", "2a", 0.594, 0.4441, 0.4108], ["H", "2a", 0.6048, 0.1638, 0.6349], ["H", "2a", 0.5873, 0.4583, 0.7545], ["H", "2a", 0.7667, 0.1847, 0.1897], ["H", "2a", 0.8738, 0.2502, 0.3249], ["H", "2a", 0.883, 0.4567, 0.7364], ["H", "2a", 0.9763, 0.1766, 0.8077], ["Cu", "2a", 0.7923, 0.0204, 0.4575], ["C", "2a", 0.0543, 0.1723, 0.9056], ["C", "2a", 0.0894, 0.0928, 0.1229], ["C", "2a", 0.2349, 0.17, 0.1528], ["C", "2a", 0.2843, 0.2414, 0.0465], ["C", "2a", 0.2703, 0.2156, 0.3971], ["C", "2a", 0.3306, 0.1702, 0.2891], ["C", "2a", 0.3684, 0.2133, 0.523], ["C", "2a", 0.4859, 0.1207, 0.3137], ["C", "2a", 0.5227, 0.1639, 0.5389], ["C", "2a", 0.5603, 0.4416, 0.8507], ["C", "2a", 0.6418, 0.2883, 0.9245], ["C", "2a", 0.9216, 0.3475, 0.5566], ["C", "2a", 0.9587, 0.474, 0.6689], ["O", "2a", 0.6439, 0.2701, 0.0442], ["O", "2a", 0.7021, 0.1822, 0.8571], ["O", "2a", 0.8367, 0.1458, 0.2722], ["O", "2a", 0.8728, 0.2005, 0.5852], ["O", "2a", 0.9411, 0.3891, 0.4459]], "relaxed_in": "r²SCAN+rVV10", "before_relaxation": {"source": "a measured one from the Crystallography Open Database", "space_group": "Pc", "cell": {"a": 9.154, "b": 7.994, "c": 10.59, "beta": 106.04}, "sites": [["N", "2a", 0, 0.0911, 0], ["N", "2a", 0.1843, 0.2286, 0.9216], ["N", "2a", 0.5838, 0.1167, 0.431], ["H", "2a", 0.0003, 0.4307, 0.1104], ["H", "2a", 0.0586, 0.4346, 0.7204], ["H", "2a", 0.0635, 0.0411, 0.1906], ["H", "2a", 0.1832, 0.2442, 0.3802], ["H", "2a", 0.3564, 0.2524, 0.5856], ["H", "2a", 0.3773, 0.2716, 0.0601], ["H", "2a", 0.4655, 0.4054, 0.805], ["H", "2a", 0.5235, 0.0869, 0.2406], ["H", "2a", 0.5714, 0.4798, 0.4119], ["H", "2a", 0.5993, 0.1705, 0.616], ["H", "2a", 0.6237, 0.4621, 0.7899], ["H", "2a", 0.7531, 0.1362, 0.2078], ["H", "2a", 0.8858, 0.2202, 0.2902], ["H", "2a", 0.8879, 0.4909, 0.682], ["H", "2a", 0.9784, 0.1719, 0.8257], ["Cu", "2a", 0.7948, 0.0209, 0.4581], ["C", "2a", 0.0475, 0.1642, 0.9085], ["C", "2a", 0.0947, 0.0909, 0.123], ["C", "2a", 0.2361, 0.1626, 0.15], ["C", "2a", 0.28, 0.2275, 0.0456], ["C", "2a", 0.2842, 0.2141, 0.3916], ["C", "2a", 0.3368, 0.1648, 0.2857], ["C", "2a", 0.3876, 0.2165, 0.5136], ["C", "2a", 0.4874, 0.1185, 0.3111], ["C", "2a", 0.5329, 0.1682, 0.5319], ["C", "2a", 0.569, 0.4301, 0.8514], ["C", "2a", 0.641, 0.2791, 0.9251], ["C", "2a", 0.9352, 0.3334, 0.5478], ["C", "2a", 0.974, 0.4693, 0.6493], ["O", "2a", 0.6392, 0.2545, 0.0391], ["O", "2a", 0.7037, 0.1782, 0.8616], ["O", "2a", 0.8335, 0.1364, 0.2662], ["O", "2a", 0.8771, 0.2024, 0.5775], ["O", "2a", 0.9634, 0.3581, 0.4418]]}}, "values": {"formation_energy_eV_per_atom": -0.325, "energy_above_hull_meV_per_atom": 196, "cohesive_energy_eV_per_atom": 4.87, "band_gap_eV": 1.83, "gap_is_direct": false, "least_direct_gap_eV": 1.86, "density_g_per_cm3": 1.7, "volume_Å3_per_atom": 9.41, "magnetic_order": "antiferromagnetic", "kind_of_order_is_decided_in_this_method": false, "net_moment_μB_per_formula_unit": 0.0, "covalent_groups_of_non_metals_per_formula_unit": {"C9H7N3": 1, "C2H3O2": 2, "H2O": 1}, "dimensions_of_bonding": 1, "is_polar": true, "nearest_neighbours_Å": {"H–O": 0.98, "H–C": 1.08, "C–O": 1.25, "N–C": 1.33, "C–C": 1.39, "Cu–O": 1.95}, "neighbours": {"N1 and N3": "2 C at 1.33 to 1.34 Å (118 to 120° apart) and 1 Cu at 2.00 Å", "N2": "2 C at 1.33 and 1.34 Å (117° apart)", "H1, H2, H3, H4, H5, H6, H7, H8, H9, H10, H11, H14 and H15": "1 C at 1.08 to 1.10 Å", "H12": "1 O at 0.98 Å, facing 1 O at 1.77 Å (O–H···O 176°)", "H13": "1 O at 0.99 Å, facing 1 O at 1.66 Å (O–H···O 165°)", "Cu": "3 O (1 at 1.95, 1 at 1.96 and 1 at 2.28 Å) and 2 N at 2.00 Å [CuO₃N₂ square pyramid; 1 more O at 2.87 Å]", "C1": "1 H at 1.09 Å and 2 N at 1.33 and 1.34 Å (N–C–N 125°)", "C2, C4, C8 and C9": "1 H at 1.08 to 1.09 Å, 1 N at 1.33 to 1.34 Å and 1 C at 1.39 to 1.40 Å (N–C–C 121 to 123°)", "C3 and C6": "3 C at 1.39 to 1.47 Å", "C5 and C7": "1 H at 1.08 to 1.09 Å and 2 C at 1.39 to 1.40 Å (C–C–C 119°)", "C10 and C13": "3 H at 1.09 to 1.10 Å and 1 C at 1.50 to 1.51 Å", "C11 and C12": "2 O at 1.25 to 1.28 Å (124 to 125° apart) and 1 C at 1.50 to 1.51 Å", "O1 and O5": "1 C at 1.25 Å", "O2 and O4": "1 C at 1.28 Å and 1 Cu at 1.95 to 1.96 Å (C–O–Cu 114 to 125°)", "O3": "2 H at 0.98 and 0.99 Å (107° apart) and 1 Cu at 2.28 Å"}, "lowest_mixture_of_other_formulas": [{"formula": "(NH4)2CO3·H2O", "space_group": "Pnma", "share_of_atoms": 0.46, "formation_energy_eV_per_atom": -0.855, "structure_is_from": "OQMD"}, {"formula": "C", "share_of_atoms": 0.324}, {"formula": "NH3·H2O", "space_group": "Pbca", "share_of_atoms": 0.189, "formation_energy_eV_per_atom": -0.675}, {"formula": "Cu", "share_of_atoms": 0.027}], "energy_above_that_mixture_meV_per_atom": 196}, "measured": ["Measured at 298 K: a = 9.154 Å, b = 7.994 Å, c = 10.590 Å and β = 106.04° (Sun et al., Acta Crystallographica E, 2012; COD 2233247). The relaxed volume is 6.5% smaller. In the measured cell, the relaxed fractional coordinates put every atom but H within 0.30 Å of its measured place, and every H within 0.61 Å. A measured place of H is often rough, above all where it was found with X-rays, which hardly see H and put it too near the atom that it is bonded to."], "notes_on_the_results": {"notes": ["DFT reaches this structure both by itself and after a learned potential has taken the relaxation's first steps. No distortion of lower symmetry was looked for, except any that an order of spins or orbitals brings, so the crystal may be unstable against one.", "The lowest orders that were compared lie within 1 meV per magnetic atom of each other, so in this method the crystal would order only below about 10 K, if at all, unless other pairs of spins couple more strongly.", "Its volume ends 6% smaller than in the measured structure from which it began. The calculation leaves out thermal and zero-point expansion.", "The strongest bonds, judged by their lengths, form chains, and the shortest contact between those is H–O at 1.77 Å. Between atoms other than H it is O–O at 2.75 Å.", "The magnetic order is undecided, since the lowest states are too close to rank with confidence.", "The gap depends on the order: in r²SCAN+rVV10 and on the same k-points, another state, with a net moment of 1.0 μB per formula unit, has a gap that is 0.06 eV narrower.", "The band gap is indirect, from the zone-boundary point k = (0, 0.5, 0) to the zone-boundary point k = (0.5, 0, 0). The least direct gap lies at the zone-boundary point k = (0, 0, 0.5). Here k is in the reciprocal axes of the conventional cell."]}, "run_times": {"relaxation_and_ground_state": ["The learned potential PET-MAD, first guess at the structure, which DFT may not use (74 atoms): 29 s on 4 vCPUs (Intel Xeon).", "r²SCAN+rVV10 single point, 21 runs: from 12 s (74 atoms, 12 k-points, light settings) to 57 s (148 atoms, 9 k-points, spin-polarised, light settings) on 16 vCPUs, summing to 9.6 min.", "r²SCAN+rVV10 relaxation, 4 runs (74 atoms, spin-polarised): from 82 s (60 k-points, 2 steps) to 2.5 min (18 k-points, 15 steps) on 16 vCPUs (AMD EPYC), summing to 7.3 min.", "r²SCAN+rVV10 single point with band energies, 2 runs (74 atoms, 60 k-points, spin-polarised): 2.6 min (bands at 36 k-points) and 3.7 min (bands at 67 k-points) on 16 vCPUs (AMD EPYC).", "Together these used 6.2 vCPU-hours."]}}